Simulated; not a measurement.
{"formula": "CdZnSeS", "space_group": "P3m1", "property": "phonon spectrum", "method": {"name": "harmonic phonons by finite displacements in r²SCAN", "program": "The DFT code for the forces and phonopy 4.13 for the interpolation, with our own scripts for the force constants and sums", "known_error": "In our tests of r²SCAN on insulators without moments, the highest optical frequency at Γ, without any longitudinal shift, was typically 1.3% from the measured one (91 crystals) and the entropy at 298 K 1.2% (62), with nine in ten within about 6 and 4%, but one soft polar mode was 30% too low."}, "notes": ["The force constants are from frozen waves at 8 distinct wavevectors, on a superlattice that is at least 13 Å across.", "The LO–TO splitting is from Born charges and ε∞ found by perturbation theory with r²SCAN.", "The optical frequencies at Γ are without the shift of the longitudinal modes.", "The sums over the modes are given whether or not the crystal survives to each temperature, and leave out anharmonicity and thermal expansion.", "An instability between the calculated wavevectors could be missed, as could a weak one to a uniform strain.", "The Debye temperature is that of a Debye spectrum with the same mean frequency, and can lie far from the usual one, which rests on the sound waves.", "The dispersion's lines are in the reciprocal axes of the conventional cell, and run from Γ up to the wave that doubles the primitive cell. A point with * is interpolated, which is least sure for the lowest branches, and can make a real mode imaginary. At ζ = 0 the longitudinal modes have their shift for that direction.", "The remaining notes are on the crystal's structure and ground state.", "The gap in r²SCAN is typically 20 to 30% too narrow, by our tests."], "values": {"has_imaginary_modes": false, "highest_frequency_cm-1": 330, "optical_frequencies_at_gamma_cm-1": [48, 48, 156, 188, 188, 188, 250, 250, 297], "highest_longitudinal_frequency_at_gamma_cm-1": 330, "frequencies_at_zone_boundary_cm-1": {"A": [33, 33, 45, 45, 99, 120, 188, 188, 213, 249, 249, 330], "M": [43, 64, 66, 85, 139, 161, 188, 190, 196, 271, 295, 305], "L": [50, 50, 68, 69, 151, 168, 188, 192, 195, 271, 295, 301]}, "dispersion_cm-1": {"(ζ, 0, 0)": {"ζ = 0": [0, 0, 0, 48, 48, 156, 188, 188, 205, 250, 285, 297], "ζ = 1/8*": [21, 23, 49, 52, 65, 154, 185, 188, 209, 253, 288, 297], "ζ = 1/4": [36, 44, 61, 77, 96, 153, 183, 187, 211, 261, 294, 299], "ζ = 3/8*": [42, 59, 66, 83, 126, 158, 184, 188, 205, 268, 295, 304], "ζ = 1/2": [43, 64, 66, 85, 139, 161, 188, 190, 196, 271, 295, 305]}, "(ζ, ζ, 0)": {"ζ = 0": [0, 0, 0, 48, 48, 156, 188, 188, 205, 250, 285, 297], "ζ = 1/6*": [48, 50, 70, 79, 101, 154, 182, 190, 208, 268, 295, 298], "ζ = 1/4": [62, 64, 82, 86, 128, 155, 182, 192, 202, 282, 297, 299], "ζ = 1/3*": [67, 69, 86, 87, 139, 151, 183, 189, 201, 292, 296, 297], "ζ = 1/2": [43, 64, 66, 85, 139, 161, 188, 190, 196, 271, 295, 305]}, "(0, 0, ζ)": {"ζ = 0": [0, 0, 0, 48, 48, 159, 188, 188, 208, 250, 250, 330], "ζ = 1/8*": [11, 11, 30, 48, 48, 156, 188, 188, 209, 250, 250, 330], "ζ = 1/4*": [22, 22, 47, 47, 58, 146, 188, 188, 210, 250, 250, 330], "ζ = 3/8*": [29, 29, 46, 46, 84, 132, 188, 188, 212, 249, 249, 330], "ζ = 1/2": [33, 33, 45, 45, 99, 120, 188, 188, 213, 249, 249, 330]}}, "density_of_states": {"bin_width_cm-1": 20, "percent_of_modes": [0, 2, 13, 15, 5, 2, 4, 8, 2, 18, 7, 0, 2, 6, 11, 6, 0]}, "mean_frequency_cm-1": 164, "mean_frequency_by_element_cm-1": {"Cd": 101, "Zn": 141, "Se": 153, "S": 260}, "debye_temperature_of_the_mean_frequency_K": 314, "widest_gap_cm-1": 36, "branch_groups": [{"branches": 6, "range_cm-1": [0, 168], "kinetic_energy_percent": {"Cd": 43, "Zn": 31, "Se": 20}}, {"branches": 3, "range_cm-1": [182, 213], "kinetic_energy_percent": {"Se": 60, "Zn": 34}}, {"branches": 3, "range_cm-1": [249, 330], "kinetic_energy_percent": {"S": 86}}], "zero_point_energy_meV_per_atom": 30.4, "vibrational_free_energy_meV_per_atom": {"50 K": 29, "100 K": 24, "200 K": 2, "298 K": -30, "600 K": -173, "1000 K": -422}, "vibrational_entropy_J_per_K_mol_atoms": {"50 K": 5.6, "100 K": 14.0, "200 K": 27.3, "298 K": 36.3, "600 K": 53.2, "1000 K": 65.8}, "isochoric_heat_capacity_J_per_K_mol_atoms": {"50 K": 8.6, "100 K": 16.0, "200 K": 21.7, "298 K": 23.4, "600 K": 24.5, "1000 K": 24.8}, "isochoric_specific_heat_at_298_K_J_per_g_K": 0.324, "mean_on_site_force_constant_N_per_m": {"Cd": 99, "Zn": 93, "Se": 124, "S": 138}, "rms_displacement_along_one_axis_at_298_K_Å": {"Cd": 0.127, "Zn": 0.118, "Se": 0.103, "S": 0.111}, "rms_displacement_along_one_axis_at_0_K_Å": {"Cd": 0.046, "Zn": 0.049, "Se": 0.043, "S": 0.052}, "rms_displacement_by_axis_at_298_K_Å": {"Cd": {"c": 0.125, "perpendicular to c": 0.129}, "Zn": {"c": 0.116, "perpendicular to c": 0.119}, "Se": {"c": 0.104, "perpendicular to c": 0.102}, "S": {"c": 0.104, "perpendicular to c": 0.115}}}, "structure": {"cell": {"a": 4.074, "c": 6.691}, "sites": [["Cd", "1a", 0, 0, 0], ["Zn", "1b", "1/3", "2/3", 0.4852], ["Se", "1a", 0, 0, 0.6043], ["S", "1b", "1/3", "2/3", 0.1374]], "relaxed_in": "r²SCAN", "starting_structure": "a calculated one from the Open Quantum Materials Database"}, "ground_state": {"method": "r²SCAN", "program": "dft", "energy_above_hull_meV_per_atom": 41, "magnetic_order": "none"}, "notes_on_the_results": {"notes": ["The zone's boundary is listed only where a wave doubles the cell. The softest mode there has 41% of its kinetic energy on Cd, 25% on Se and 24% on Zn, and moves the atoms mostly perpendicular to c."]}, "run_times": {"this_property": ["r²SCAN single point, 29 runs: from 12 s (4 atoms, 288 k-points) to 36 s (8 atoms, 144 k-points) on 4 vCPUs (AMD EPYC), summing to 15 min.", "r²SCAN single point, 28 runs (16 atoms, 72 k-points): 16 to 24 s each on 16 vCPUs (AMD EPYC), summing to 9.1 min.", "r²SCAN DFPT permittivity and Born charges with their ground state (4 atoms, 196 k-points, further k-points of its own for the field's response): 43 s on 4 vCPUs (AMD EPYC).", "phonopy, phonon spectrum and thermal properties from given force constants (4 atoms): 2 s on 4 vCPUs (Intel Xeon).", "phonopy, phonon density of states from given force constants (4 atoms): 1 s on 4 vCPUs (Intel Xeon).", "phonopy, phonon dispersion from given force constants (4 atoms): 1 s on 4 vCPUs (Intel Xeon).", "Together these used 3.4 vCPU-hours."]}}